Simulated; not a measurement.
{"formula": "CoSb", "space_group": "P6_3/mmc", "property": "Bader charges", "method": {"name": "r²SCAN, with Bader's analysis of the density", "program": "our DFT code", "known_error": "In our tests on over 100 crystals, our DFT code's and VASP's mean charges of an element differed by 0.01 e in the median, and by about 0.3 e at most, in perchlorates, where our DFT code's match a calculation with all the electrons."}, "notes": ["A Bader charge is not an oxidation state: in a salt it's usually smaller, and in an alloy it also counts how the atoms share the space.", "Our own script averages the atoms' charges, and gives any maximum of the density on a bond between two like atoms of a non-metal or metalloid to those atoms.", "Electrons between the atoms, as in an electride, count as an atom's unless the density has a maximum there.", "The values leave out spin–orbit coupling.", "The remaining notes are on the crystal's structure and ground state.", "r²SCAN puts the magnetic metals Cr, Fe and Co too low in energy beside many of their compounds, so one that has been made can seem unstable, most of all where that element is among its competing phases.", "r²SCAN can give a metal moments that are too large, or that the real one lacks, and can choose the wrong order."], "caution": "The crystal's structure or ground state is in some doubt; see the notes after the results.", "values": {"mean_charges_e": {"Co": -0.16, "Sb": 0.16}, "mean_basin_volumes_Å3": {"Co": 12.6, "Sb": 20.9}}, "structure": {"cell": {"a": 3.871, "c": 5.158}, "sites": [["Co", "2a", 0, 0, 0], ["Sb", "2c", "1/3", "2/3", 0.25]], "relaxed_in": "r²SCAN", "starting_structure": "a measured one from the Crystallography Open Database"}, "ground_state": {"method": "r²SCAN", "program": "our DFT code", "energy_above_hull_meV_per_atom": 68, "magnetic_order": "antiferromagnetic"}, "notes_on_the_results": {"notes": ["The remaining notes are on the crystal's structure and ground state.", "In its magnetic order, a distortion strains the crystal by up to 0.3%, which is averaged out in the structure that is given."]}, "run_times": {"this_property": ["Our DFT code, r²SCAN single point with Bader charges (8 atoms, 1,950 k-points, spin-polarised): 63 s on 16 vCPUs (AMD EPYC)."]}}